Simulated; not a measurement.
{"formula": "LiNbO3", "space_group": "R3c", "property": "Bader charges", "method": {"name": "r²SCAN, with Bader's analysis of the density", "program": "our DFT code", "known_error": "In our tests on over 100 crystals, our DFT code's and VASP's mean charges of an element differed by 0.01 e in the median, and by about 0.3 e at most, in perchlorates, where our DFT code's match a calculation with all the electrons."}, "notes": ["A Bader charge is not an oxidation state: in a salt it's usually smaller, and in an alloy it also counts how the atoms share the space.", "Our own script averages the atoms' charges, and gives any maximum of the density on a bond between two like atoms of a non-metal or metalloid to those atoms.", "The remaining notes are on the crystal's structure and ground state.", "In a wide-gap oxide of Ti, V, Nb, Ta, Mo or W, the gap in r²SCAN is typically 0 to 15% below the measured edge of absorption, by our tests."], "structure": {"cell": {"a": 5.138, "c": 13.885}, "sites": [["Li", "6a", 0, 0, 0], ["Nb", "6a", 0, 0, 0.218], ["O", "18b", 0.0448, 0.3436, 0.281]], "relaxed_in": "r²SCAN", "starting_structure": "a calculated one from the Materials Project"}, "values": {"mean_charges_e": {"Li": 0.91, "Nb": 2.87, "O": -1.26}, "mean_basin_volumes_Å3": {"Li": 3.0, "Nb": 9.1, "O": 13.6}}, "ground_state": {"method": "r²SCAN", "program": "our DFT code", "energy_above_hull_meV_per_atom": 0, "magnetic_order": "none"}, "notes_on_the_results": {"notes": ["The remaining notes are on the crystal's structure and ground state.", "The crystal's relaxation began in space group P1 with 40 atoms in the primitive cell, and ended within 0.03 Å of the higher symmetry of space group R3c."]}, "run_times": {"this_property": ["Our DFT code, r²SCAN single point with Bader charges (10 atoms, 432 k-points): 12 s on 4 vCPUs (AMD EPYC)."]}}